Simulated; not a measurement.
{"formula": "Mg3V2Si4O14", "space_group": "C2/c", "property": "refractive index and optical absorption", "method": {"name": "r²SCAN+U by independent particles, moved to HSE06's gap, without excitons, local fields, phonons or spin–orbit coupling", "program": "dft", "known_error": "We have no test on magnets, and in our tests on 54 other crystals with direct gaps over 1.2 eV, it missed the refractive index measured below the gap by 3% on average."}, "notes": ["The onsets share the error of HSE06's gap. In our tests on seven magnetic oxides of Ti or V, HSE06's gap was 0.9 to 2.2 eV wider than the measured one.", "Coordinates of k are in the reciprocal axes of the conventional cell.", "The remaining notes are on the crystal's structure and ground state.", "In our tests on oxides, the gap in r²SCAN with a U missed measured ones by 0.5 eV on average, and was about as often too wide as too narrow.", "r²SCAN+U can choose the wrong magnetic order, or give one to a crystal that really has none."], "caution": "Some of these results are doubtful; see the notes after them.", "values": {"refractive_index_at_long_wavelengths": 1.73, "electronic_permittivity": 3.0, "refractive_index_at_589_nm": 1.77, "refractive_index_at_589_nm_by_polarisation": {"nearly perpendicular to the bc plane": 1.71, "along b": 1.74, "at 4° from c": 1.86}, "birefringence_at_long_wavelengths": 0.101, "birefringence_at_589_nm": 0.152, "abbe_number": 18, "onset_of_direct_absorption_at_1_per_μm_eV": 3.26, "onset_above_band_gap_eV": 0.21, "onset_of_direct_absorption_at_10_per_μm_eV": 3.31, "direct_absorption_at_589_nm_per_μm": 0, "efficiency_of_an_ideal_solar_cell_0.5_μm_thick_by_direct_absorption_percent": 2.4}, "structure": {"cell": {"a": 16.632, "b": 7.571, "c": 9.795, "beta": 123.67}, "sites": [["Mg", "4e", 0, 0.3937, 0.25], ["Mg", "8f", 0.1737, 0.0975, 0.3967], ["V", "4a", 0, 0, 0], ["V", "4e", 0, 0.8055, 0.25], ["Si", "8f", 0.1194, 0.3584, 0.1016], ["Si", "8f", 0.1824, 0.2802, 0.7073], ["O", "8f", 0.0483, 0.412, 0.9125], ["O", "8f", 0.0703, 0.2268, 0.1709], ["O", "8f", 0.0804, 0.0362, 0.9206], ["O", "8f", 0.1022, 0.1434, 0.6894], ["O", "8f", 0.1549, 0.4781, 0.7338], ["O", "8f", 0.1996, 0.2892, 0.5611], ["O", "8f", 0.2179, 0.2812, 0.1248]], "relaxed_in": "r²SCAN+U (U = 1 eV on V)", "starting_structure": "a calculated one from the Materials Project"}, "ground_state": {"method": "r²SCAN+U", "program": "dft", "energy_above_hull_meV_per_atom": 92, "magnetic_order": "ferromagnetic", "kind_of_order_is_decided_in_this_method": false}, "notes_on_the_results": {"notes": ["Every transition is moved up by 1.63 eV, which makes the least direct gap 3.06 eV, as in HSE06. That is also its band gap.", "The transition across r²SCAN+U's least direct gap, at the zone-boundary point k = (1, 0, 0), is forbidden or nearly so: its Kane energy 2|p|²/m is under 0.01 eV. No transition at that point up to 3.0 eV higher has a mean Kane energy of 1 eV.", "Some polarisation reaches 1 per μm at 3.26 eV, and at 3.36 eV all of them do, a spread of 0.10 eV. The first polarisation lies at 5° from c and the last nearly perpendicular to the bc plane, 88° apart.", "Up to 10 eV, the mean ε₂, smoothed by 0.1 eV, has peaks of 2.2 at 3.4 eV, 0.46 at 6.0 eV and 2.8 at 9.2 eV.", "Sunlight (AM1.5G) offers 1.6 mA/cm² above the band gap of 3.06 eV, of which a film 500 nm thick on a mirror, with no reflection at its front, absorbs 1.0. With only the radiative loss of a perfect absorber with that gap, a film's efficiency would be 2.4%. That is as uncertain as the absorption near the edge.", "The shift exceeds the gap that it corrects, so the strength of the absorption near the edge is uncertain. Where that absorption is strong, the index is uncertain too, even at long wavelengths. In a magnet one shift for all transitions is crude, and those within an ion's own shell, which colour many such crystals, are missing.", "The remaining notes are on the crystal's structure and ground state.", "The magnetic order is undecided, since the lowest states are too close to rank with confidence."]}, "run_times": {"this_property": ["HSE06 single point with band energies (46 atoms, 16 k-points, bands at 3 k-points, spin-polarised): 2.0 min on 32 vCPUs (Intel Xeon).", "r²SCAN+U single point with independent-particle optics (46 atoms, 128 k-points, 299 bands, k·p interpolation between the k-points, spin-polarised): 5.1 min on 16 vCPUs (Intel Xeon).", "r²SCAN+U single point with independent-particle optics (46 atoms, 128 k-points, 1 k-point for the optics, 77 empty bands, spin-polarised): 8.6 min on 16 vCPUs (Intel Xeon).", "Together these used 4.7 vCPU-hours."]}}